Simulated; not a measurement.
{"material": "Re(0001) on ZrO₂(100) (polar orthorhombic hafnia structure)", "family": "metal films on oxides and halides", "design": {"metal": "Re(0001)", "substrate": "o-ZrO2(100)"}, "interface": "Re(0001) on ZrO₂(100) (polar orthorhombic hafnia structure)", "metal_structure": "hcp", "model": "A clean film on a clean face, at 0 K. It is strained to a common cell with at least six of its atoms to a layer, and never to a smaller one or a multiple of that, even where the two lattices match, so it usually meets the face at many different sites. The work of adhesion is the work to part them, or twice the metal's surface energy if that is less. The contact angle follows from it by the Young–Dupré equation.", "method": "r²SCAN+rVV10 with PAW at 450 eV, in the DFT code. The learned potential PET-MAD searched for the face's reconstruction and the film's placing, and DFT relaxed the lowest that it found, with the ceramic's lower half held and the film's outer layers rigid. There is no dipole correction. Each material's crystal and surface energy, and an insulator's band edges, were calculated once beforehand, and aren't among this design's timed runs.", "check_against_measurements": {"summary": "The work of adhesion was compared with published wetting, mostly read at second hand (Harding 1970, Ogino 1973, Li 1992, Gladkikh 2015, and others). Nearly all is of liquid drops, whose works were divided by 0.78, the median ratio of the liquids' measured tensions to the calculated surface energies. On 46 pairs, changes were 0.73 J/m² off, against 0.84 for predicting none, but changes of substrate alone were no better than predicting none, and Fe, Co and Ni on silica came out about 1 J/m² too low. So the least change is supported only for a change of metal. A single contact angle, fitted to all pairs, does better, at 0.60. Pairs that reacted in the laboratory were left out, though some are allowed here, such as Ti on MgO. The angle was not scored, and the height and the barrier are unchecked. Three pairs that were found later, on Y₂O₃ and BaTiO₃, were missed by 0.4 to 0.6 J/m², and leave those figures nearly as they are. Only 16 of the listed crystals were compared, so the rest are unchecked, as are films of Sb, Bi and compounds.", "properties": {"work of adhesion": {"bar": "missed, with an error in a change of 0.73 J/m² where at most 0.45 was allowed, and 73% of signs right where 80% were needed", "least_change_taken_as_resolved": "0.8 J/m²"}}, "failed": {"a work of adhesion's change between two substrates": "an error in a change of 0.68 J/m², against a bar of 0.45 and 0.60 for predicting no change"}}, "work_of_adhesion_J_per_m2": 1.79, "work_to_part_J_per_m2": 1.79, "work_to_part_before_sides_relax_J_per_m2": 2.8, "work_to_part_by_PET_MAD_J_per_m2": 1.62, "given_back_as_sides_relax_J_per_m2": {"film": 0.34, "ceramic": 0.67}, "contact_angle_degrees": 116, "metal_surface_energy_J_per_m2": 3.21, "ceramic_surface_energy_mean_of_both_faces_J_per_m2": 1.82, "first_layer_above_highest_ceramic_atom_angstrom": 1.46, "first_layer_to_nearest_ceramic_atom": {"Re–O": {"least_angstrom": 2.01, "mean_angstrom": 2.3, "film_atoms": 15, "film_atoms_near_the_least": 13, "near_means_within_angstrom": 0.35}, "Re–Zr": {"least_angstrom": 2.86, "mean_angstrom": 3.12, "film_atoms": 15, "film_atoms_near_the_least": 12, "near_means_within_angstrom": 0.35}}, "in_the_top_angstrom_of_a_cell_of_the_bare_face": "2 O and 1 Zr", "area_angstrom2": 102.9, "film_principal_strains": [0.0427, 0.0031], "angle_as_laid_between_film_shortest_in_plane_bond_and_face_shortest_repeat_degrees": 14.0, "k_mesh": [3, 3, 1], "electron_barrier_with_HSE06_edges_eV": 1.42, "ceramic_HSE06_gap_on_its_mesh_eV": 5.52, "barrier_range_over_the_middle_atoms_eV": 0.32, "barrier_definition": "The bulk's HSE06 conduction edge, lined up on the electrostatic potential at the slab's middle atoms, less the slab's r²SCAN+rVV10 Fermi level. The range is the span of those atoms' line-ups. That span is between single sites of a thin, relaxed slab, and isn't the mean's error. In 173 test designs the innermost atoms alone moved the mean by at most about 0.25 eV.", "bulk_HSE06_and_r2SCAN_edges_seconds_on_16_CPUs": 137, "crystals": ["ZrO₂ is indexed in Pca21, with a = 5.271 Å, b = 5.061 Å, c = 5.084 Å, as DFT relaxed it. It started from the Materials Project's entry mp-556605, which PET-MAD relaxed first."], "structure_relaxed_by_PET_MAD": {"cell_angstrom": [[10.123, 0.0, 0.0], [0.0, 10.169, 0.0], [0.0, 0.0, 29.252]], "elements": ["O", "O", "O", "O", "O", "O", "O", "O", "Zr", "Zr", "Zr", "Zr", "Zr", "Zr", "Zr", "Zr", "O", "O", "O", "O", "O", "O", "O", "O", "O", "O", "O", "O", "O", "O", "O", "O", "Zr", "Zr", "Zr", "Zr", "Zr", "Zr", "Zr", "Zr", "O", "O", "O", "O", "O", "O", "O", "O", "O", "O", "O", "O", "O", "O", "O", "O", "Zr", "Zr", "Zr", "Zr", "Zr", "Zr", "Zr", "Zr", "O", "O", "O", "O", "O", "O", "O", "O", "O", "O", "O", "O", "O", "O", "O", "O", "Zr", "Zr", "Zr", "Zr", "Zr", "Zr", "Zr", "Zr", "O", "O", "O", "O", "O", "O", "O", "O", "Re", "Re", "Re", "Re", "Re", "Re", "Re", "Re", "Re", "Re", "Re", "Re", "Re", "Re", "Re", "Re", "Re", "Re", "Re", "Re", "Re", "Re", "Re", "Re", "Re", "Re", "Re", "Re", "Re", "Re", "Re", "Re", "Re", "Re", "Re", "Re", "Re", "Re", "Re", "Re", "Re", "Re", "Re", "Re", "Re", "Re", "Re", "Re", "Re", "Re", "Re", "Re", "Re", "Re", "Re", "Re", "Re", "Re", "Re", "Re"], "positions_angstrom": [[5.091, 1.287, 5.5], [5.091, 6.371, 5.5], [0.03, 1.287, 5.5], [0.03, 6.371, 5.5], [2.5, 4.002, 5.714], [2.5, 9.087, 5.714], [7.562, 4.002, 5.714], [7.562, 9.087, 5.714], [1.214, 2.564, 6.45], [1.214, 7.648, 6.45], [6.276, 2.564, 6.45], [6.276, 7.648, 6.45], [3.838, 5.182, 6.616], [3.838, 0.098, 6.616], [8.9, 5.182, 6.616], [8.9, 0.098, 6.616], [2.753, 1.661, 7.29], [2.753, 6.746, 7.29], [7.814, 1.661, 7.29], [7.814, 6.746, 7.29], [0.113, 3.856, 7.591], [0.113, 8.94, 7.591], [5.174, 3.856, 7.591], [5.174, 8.94, 7.591], [0.116, 1.322, 8.09], [0.116, 6.406, 8.09], [5.177, 1.322, 8.09], [5.177, 6.406, 8.09], [2.794, 4.3, 8.458], [2.794, 9.384, 8.458], [7.855, 4.3, 8.458], [7.855, 9.384, 8.458], [3.843, 2.582, 9.055], [3.843, 7.666, 9.055], [8.905, 2.582, 9.055], [8.905, 7.666, 9.055], [1.164, 5.119, 9.337], [1.164, 0.035, 9.337], [6.225, 5.119, 9.337], [6.225, 0.035, 9.337], [2.177, 1.831, 9.902], [2.177, 6.916, 9.902], [7.238, 1.831, 9.902], [7.238, 6.916, 9.902], [4.868, 3.814, 10.425], [4.868, 8.898, 10.425], [9.93, 3.814, 10.425], [9.93, 8.898, 10.425], [4.868, 1.271, 10.615], [4.868, 6.356, 10.615], [9.93, 1.271, 10.615], [9.93, 6.356, 10.615], [2.2, 4.363, 11.161], [2.19, 9.417, 11.154], [7.233, 4.365, 11.169], [7.244, 9.426, 11.173], [1.161, 2.542, 11.666], [1.172, 7.618, 11.661], [6.22, 2.551, 11.656], [6.24, 7.627, 11.669], [3.88, 5.108, 11.986], [3.869, 0.01, 11.961], [8.935, 5.107, 11.967], [8.941, 0.019, 11.942], [2.781, 1.76, 12.638], [2.785, 6.83, 12.702], [7.854, 1.754, 12.578], [7.872, 6.875, 12.649], [0.134, 3.809, 12.975], [0.128, 8.91, 12.928], [5.227, 3.829, 13.058], [5.224, 8.926, 12.986], [0.129, 1.266, 13.338], [0.14, 6.332, 13.33], [5.15, 1.291, 13.299], [5.209, 6.384, 13.392], [2.858, 4.251, 13.773], [2.908, 9.43, 13.823], [7.993, 4.338, 13.816], [8.041, 9.471, 13.906], [3.84, 2.564, 14.329], [3.878, 7.726, 14.373], [8.882, 2.529, 14.344], [8.995, 7.7, 14.372], [1.205, 5.043, 14.526], [1.15, -0.058, 14.581], [6.329, 5.091, 14.565], [6.315, 0.092, 14.514], [2.33, 1.542, 15.378], [2.688, 6.332, 15.549], [7.063, 1.927, 15.05], [7.415, 6.716, 15.36], [5.039, 3.852, 15.777], [5.515, 8.57, 15.448], [0.354, 3.409, 15.443], [0.702, 8.213, 15.17], [6.569, 4.296, 17.302], [8.552, 6.343, 17.139], [7.953, 9.152, 17.318], [7.36, 11.796, 17.055], [11.386, 5.773, 17.286], [10.569, 8.471, 17.163], [9.91, 11.108, 17.238], [9.338, 3.811, 17.188], [13.961, 5.105, 17.092], [13.293, 7.656, 17.279], [12.72, 10.548, 17.206], [11.883, 2.918, 16.977], [16.123, 7.148, 16.937], [15.221, 9.749, 17.133], [14.748, 12.443, 17.229], [7.781, 3.149, 19.278], [9.774, 5.23, 19.347], [9.094, 7.91, 19.287], [8.448, 10.645, 19.371], [12.49, 4.503, 19.234], [11.778, 7.298, 19.355], [11.139, 9.974, 19.275], [10.495, 12.711, 19.261], [15.154, 3.872, 19.353], [14.541, 6.568, 19.238], [13.834, 9.304, 19.346], [13.17, 12.019, 19.301], [7.081, 5.906, 19.298], [6.36, 8.565, 19.281], [15.892, 11.305, 19.253], [6.63, 4.32, 21.527], [8.655, 6.354, 21.527], [7.98, 9.066, 21.527], [7.305, 11.777, 21.527], [11.354, 5.676, 21.527], [10.68, 8.388, 21.527], [10.005, 11.1, 21.527], [9.33, 3.642, 21.527], [14.054, 4.998, 21.527], [13.379, 7.71, 21.527], [12.704, 10.422, 21.527], [12.029, 2.965, 21.527], [16.078, 7.032, 21.527], [15.403, 9.744, 21.527], [14.729, 12.455, 21.527], [7.755, 3.191, 23.752], [9.78, 5.224, 23.752], [9.105, 7.936, 23.752], [8.43, 10.648, 23.752], [12.479, 4.546, 23.752], [11.804, 7.258, 23.752], [11.129, 9.97, 23.752], [10.455, 12.681, 23.752], [15.178, 3.869, 23.752], [14.504, 6.58, 23.752], [13.829, 9.292, 23.752], [13.154, 12.004, 23.752], [7.08, 5.902, 23.752], [6.406, 8.614, 23.752], [15.853, 11.326, 23.752]]}, "structure_relaxed_by_DFT": {"cell_angstrom": [[10.123, 0.0, 0.0], [0.0, 10.169, 0.0], [0.0, 0.0, 29.252]], "elements": ["O", "O", "O", "O", "O", "O", "O", "O", "Zr", "Zr", "Zr", "Zr", "Zr", "Zr", "Zr", "Zr", "O", "O", "O", "O", "O", "O", "O", "O", "O", "O", "O", "O", "O", "O", "O", "O", "Zr", "Zr", "Zr", "Zr", "Zr", "Zr", "Zr", "Zr", "O", "O", "O", "O", "O", "O", "O", "O", "O", "O", "O", "O", "O", "O", "O", "O", "Zr", "Zr", "Zr", "Zr", "Zr", "Zr", "Zr", "Zr", "O", "O", "O", "O", "O", "O", "O", "O", "O", "O", "O", "O", "O", "O", "O", "O", "Zr", "Zr", "Zr", "Zr", "Zr", "Zr", "Zr", "Zr", "O", "O", "O", "O", "O", "O", "O", "O", "Re", "Re", "Re", "Re", "Re", "Re", "Re", "Re", "Re", "Re", "Re", "Re", "Re", "Re", "Re", "Re", "Re", "Re", "Re", "Re", "Re", "Re", "Re", "Re", "Re", "Re", "Re", "Re", "Re", "Re", "Re", "Re", "Re", "Re", "Re", "Re", "Re", "Re", "Re", "Re", "Re", "Re", "Re", "Re", "Re", "Re", "Re", "Re", "Re", "Re", "Re", "Re", "Re", "Re", "Re", "Re", "Re", "Re", "Re", "Re"], "positions_angstrom": [[5.091, 1.287, 5.5], [5.091, 6.371, 5.5], [0.03, 1.287, 5.5], [0.03, 6.371, 5.5], [2.5, 4.002, 5.714], [2.5, 9.087, 5.714], [7.562, 4.002, 5.714], [7.562, 9.087, 5.714], [1.214, 2.564, 6.45], [1.214, 7.648, 6.45], [6.276, 2.564, 6.45], [6.276, 7.648, 6.45], [3.838, 5.182, 6.616], [3.838, 0.098, 6.616], [8.9, 5.182, 6.616], [8.9, 0.098, 6.616], [2.753, 1.661, 7.29], [2.753, 6.746, 7.29], [7.814, 1.661, 7.29], [7.814, 6.746, 7.29], [0.113, 3.856, 7.591], [0.113, 8.94, 7.591], [5.174, 3.856, 7.591], [5.174, 8.94, 7.591], [0.116, 1.322, 8.09], [0.116, 6.406, 8.09], [5.177, 1.322, 8.09], [5.177, 6.406, 8.09], [2.794, 4.3, 8.458], [2.794, 9.384, 8.458], [7.855, 4.3, 8.458], [7.855, 9.384, 8.458], [3.843, 2.582, 9.055], [3.843, 7.666, 9.055], [8.905, 2.582, 9.055], [8.905, 7.666, 9.055], [1.164, 5.119, 9.337], [1.164, 0.035, 9.337], [6.225, 5.119, 9.337], [6.225, 0.035, 9.337], [2.177, 1.831, 9.902], [2.177, 6.916, 9.902], [7.238, 1.831, 9.902], [7.238, 6.916, 9.902], [4.868, 3.814, 10.425], [4.868, 8.898, 10.425], [9.93, 3.814, 10.425], [9.93, 8.898, 10.425], [4.868, 1.271, 10.615], [4.868, 6.356, 10.615], [9.93, 1.271, 10.615], [9.93, 6.356, 10.615], [2.199, 4.368, 11.127], [2.187, 9.426, 11.129], [7.238, 4.366, 11.144], [7.248, 9.436, 11.141], [1.154, 2.55, 11.692], [1.168, 7.622, 11.688], [6.202, 2.555, 11.685], [6.227, 7.638, 11.689], [3.871, 5.114, 11.997], [3.851, 0.022, 12.0], [8.922, 5.115, 11.996], [8.932, 0.025, 11.963], [2.763, 1.763, 12.629], [2.787, 6.839, 12.675], [7.829, 1.744, 12.579], [7.873, 6.893, 12.625], [0.149, 3.831, 12.959], [0.139, 8.926, 12.917], [5.242, 3.854, 13.027], [5.242, 8.953, 12.964], [0.111, 1.283, 13.328], [0.146, 6.357, 13.332], [5.13, 1.318, 13.309], [5.217, 6.405, 13.353], [2.876, 4.275, 13.737], [2.92, 9.416, 13.82], [8.008, 4.367, 13.82], [8.045, 9.47, 13.902], [3.826, 2.603, 14.386], [3.915, 7.718, 14.404], [8.885, 2.556, 14.366], [9.001, 7.708, 14.384], [1.237, 5.064, 14.528], [1.162, -0.034, 14.564], [6.31, 5.118, 14.554], [6.334, 0.134, 14.494], [2.325, 1.523, 15.339], [2.597, 6.435, 15.52], [7.056, 1.968, 15.036], [7.441, 6.712, 15.329], [5.066, 3.844, 15.718], [5.519, 8.636, 15.419], [0.33, 3.471, 15.425], [0.664, 8.283, 15.198], [6.602, 4.328, 17.324], [8.565, 6.417, 17.191], [7.974, 9.224, 17.301], [7.352, 11.835, 17.045], [11.44, 5.785, 17.291], [10.602, 8.493, 17.193], [9.892, 11.137, 17.228], [9.401, 3.804, 17.241], [14.01, 5.077, 17.044], [13.322, 7.669, 17.289], [12.7, 10.543, 17.251], [11.904, 2.898, 16.916], [16.151, 7.17, 16.882], [15.268, 9.726, 17.181], [14.749, 12.5, 17.281], [7.791, 3.2, 19.284], [9.778, 5.284, 19.316], [9.102, 7.955, 19.3], [8.434, 10.694, 19.338], [12.487, 4.547, 19.238], [11.782, 7.332, 19.329], [11.138, 10.011, 19.3], [10.485, 12.736, 19.264], [15.156, 3.92, 19.316], [14.541, 6.609, 19.235], [13.814, 9.329, 19.326], [13.146, 12.057, 19.282], [7.075, 5.957, 19.282], [6.38, 8.624, 19.262], [15.872, 11.333, 19.264], [6.608, 4.387, 21.534], [8.632, 6.421, 21.534], [7.957, 9.132, 21.534], [7.282, 11.844, 21.534], [11.332, 5.743, 21.534], [10.657, 8.454, 21.534], [9.982, 11.166, 21.534], [9.307, 3.709, 21.534], [14.031, 5.065, 21.534], [13.356, 7.777, 21.534], [12.681, 10.488, 21.534], [12.006, 3.031, 21.534], [16.055, 7.099, 21.534], [15.38, 9.81, 21.534], [14.706, 12.522, 21.534], [7.732, 3.257, 23.759], [9.757, 5.291, 23.759], [9.082, 8.003, 23.759], [8.407, 10.714, 23.759], [12.456, 4.613, 23.759], [11.781, 7.325, 23.759], [11.106, 10.036, 23.759], [10.432, 12.748, 23.759], [15.156, 3.935, 23.759], [14.481, 6.647, 23.759], [13.806, 9.358, 23.759], [13.131, 12.07, 23.759], [7.057, 5.969, 23.759], [6.383, 8.68, 23.759], [15.83, 11.392, 23.759]]}, "run_times": ["search of a film's placings with PET-MAD (156 atoms): 217 s on 16 vCPUs (AMD EPYC).", "r²SCAN+rVV10 relaxation of a slab, 5 runs (60 to 156 atoms): 40 to 1,012 s each on 16 vCPUs (AMD EPYC, Intel Xeon).", "r²SCAN+rVV10 levels of a slab (156 atoms): 114 s on 16 vCPUs (AMD EPYC)."]}